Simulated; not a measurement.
{"material": "amorphous Ge₄₃Se₃₆Te₂₁", "family": "infrared chalcogenide glasses", "design": {"base": "Ge", "second": "Se", "second_percent": 36, "third": "Te", "third_percent": 21, "fourth": null, "fourth_percent": 0}, "nominal_atomic_percent": {"Ge": 43.0, "Se": 36.0, "Te": 21.0}, "method": "One cell of this glass, which learned potentials quenched from the melt and DFT then relaxed. One cell's values scatter about the glass's. The melts were cooled under a load, which was chosen to bring six trial glasses near their measured densities. So fast a quench leaves more disorder than a real glass has, and the composition may really crystallise or unmix. VASP then calculated the cells in r²SCAN+rVV10 at one k-point, without spin. A cell counts as relaxed if no force is over 0.15 eV/Å. A learned potential proposes how the ions follow a strain or a field, and directions in which it slides are pinned. That can leave one cell's modulus a fifth too high. The moduli are Voigt's averages, an upper bound. Neighbours are counted within 0.4 Å of the sum of their covalent radii but not across four-membered rings, and their means are over the atoms. The mean bond length averages each kind of bond's median. The formation energy is from the elements' crystals and molecules, whose runs had their own cutoff and k-meshes, with no correction. The electrons' responses are plain r²SCAN's. The spectrum is of independent electrons on a finer mesh, with the empty bands raised by HSE06's shift. Tauc's line is fitted where α is 100,000 to 400,000 per cm. The index is at 1550 nm, from that spectrum alone. The index leaves out the defects' absorption, below the Tauc gap or under 0.25 eV in r²SCAN. A nearly gapless cell's index can be a fifth from the others'.", "check_against_measurements": {"summary": "Against measurements on chalcogenide films and glasses, this method's mean error, and its root-mean-square error in a change, were: density 3% low and 4% (32 cases, and 1 with no value); Young's modulus 14% low and 20% (32 cases); index 7% high and 11% (18 cases); dielectric constant κ 4% high and 24% (8 cases, and 2 with no value); Tauc gap 22% low and 29% (27 cases). Over amorphous materials of all sorts, they were 1% high and 2% for 50 bond lengths, and 1% high and 13% for 53 coordination numbers. Between like materials the Tauc gap did no better than predicting no change. There were too few cases to judge dielectric constant κ. No formation energy or thermal conductivity was compared.", "properties": {"density": {"bar": "met", "least_change_taken_as_resolved": "10%"}, "Young's modulus": {"bar": "missed, with an error in a change of 20%, against a bar of 13% and 44% for predicting no change", "least_change_taken_as_resolved": "22%"}, "refractive index": {"bar": "missed, with an error in a change of 11%, against a bar of 3.5% and 22% for predicting no change", "least_change_taken_as_resolved": "13%"}, "mean bond length": {"bar": "missed, with an error in a change of 2.7% among films, against a bar of 2% and 22% for predicting no change", "least_change_taken_as_resolved": "4%"}, "mean coordination number": {"bar": "missed, with an error in a change of 13% (15% among films), against a bar of 10% and 69% for predicting no change", "least_change_taken_as_resolved": "17%"}}, "failed": {"Tauc gap, between like materials": "an error in a change of 29%, against a bar of 9% and 24% for predicting no change"}}, "atoms_in_the_cell": {"Ge": 43, "Se": 36, "Te": 21}, "density_g_per_cm3": 5.07, "youngs_modulus_gpa": 26.245, "mean_coordination": 2.84, "mean_bond_length_angstrom": 2.565, "formation_energy_ev_per_atom": -0.079, "static_dielectric_constant": 21.877, "refractive_index": 3.906, "tauc_gap_ev": 0.623, "bulk_modulus_gpa": 20.734, "shear_modulus_gpa": 10.18, "electronic_dielectric_constant": 12.235, "hse06_gap_between_levels_at_gamma_ev": 0.799, "failures": [], "structure_from_the_learned_potential": {"cubic_cell_side_angstrom": 14.109, "positions_angstrom": {"Ge": [[11.187, 8.159, 7.567], [3.777, 4.106, 1.828], [7.666, 9.871, 6.319], [10.752, 6.552, 1.45], [0.538, 9.444, 12.753], [8.165, 8.488, 12.374], [10.462, 13.614, 12.182], [6.857, 5.954, 0.253], [11.4, 13.535, 2.772], [8.813, 5.57, 11.13], [13.537, 12.157, 5.532], [11.245, 1.69, 9.48], [6.459, 2.817, 6.359], [1.968, 9.868, 1.752], [13.417, 13.324, 10.308], [0.072, 4.069, 6.635], [13.769, 10.807, 1.865], [8.022, 6.722, 7.728], [10.739, 11.632, 8.935], [3.707, 6.312, 6.541], [4.111, 3.338, 12.036], [0.578, 5.886, 12.371], [7.388, 11.811, 13.392], [4.282, 7.76, 3.166], [0.133, 1.464, 2.334], [1.905, 0.12, 3.624], [1.38, 3.984, 9.637], [10.829, 4.429, 4.447], [12.11, 5.887, 8.693], [3.989, 11.342, 1.849], [7.76, 13.885, 5.464], [12.139, 3.003, 2.603], [7.61, 1.791, 11.484], [3.066, 11.483, 10.369], [4.178, 13.519, 12.994], [4.665, 9.239, 8.256], [3.223, 2.914, 5.38], [8.189, 2.209, 2.552], [3.832, 11.722, 6.164], [3.8, 0.657, 9.208], [0.307, 5.608, 0.848], [10.364, 7.925, 5.176], [9.548, 11.75, 3.128]], "Se": [[8.858, 4.82, 8.876], [11.993, 13.735, 8.188], [2.36, 8.517, 13.917], [0.371, 2.257, 8.085], [1.639, 11.947, 4.257], [6.122, 11.064, 7.897], [11.765, 11.66, 11.288], [5.593, 6.968, 8.211], [11.771, 4.077, 6.78], [5.832, 2.912, 10.353], [0.144, 7.921, 11.006], [8.948, 8.834, 8.457], [1.956, 8.239, 3.471], [4.465, 6.537, 1.042], [13.451, 4.338, 11.066], [3.046, 9.352, 6.582], [12.64, 0.294, 4.613], [12.382, 1.097, 11.686], [7.695, 10.604, 11.339], [10.489, 1.463, 1.565], [5.251, 3.148, 0.018], [6.087, 0.367, 6.996], [12.477, 10.117, 7.879], [4.98, 12.932, 10.625], [1.271, 4.05, 4.491], [6.763, 6.765, 11.402], [3.811, 9.239, 10.468], [8.581, 6.214, 5.485], [5.237, 2.635, 4.137], [12.563, 10.546, 3.864], [2.424, 0.751, 5.825], [5.002, 11.109, 13.738], [12.142, 4.514, 0.61], [5.081, 6.063, 4.547], [7.485, 8.393, 0.499], [3.892, 3.885, 7.408]], "Te": [[9.048, 2.029, 5.134], [2.261, 1.601, 11.317], [12.27, 6.628, 3.841], [9.4, 11.961, 6.168], [7.25, 13.129, 3.012], [1.417, 11.968, 12.38], [3.958, 13.949, 2.046], [6.843, 0.314, 13.56], [5.601, 10.062, 3.419], [12.534, 9.289, 0.163], [8.602, 5.034, 2.376], [1.477, 3.165, 0.476], [9.213, 9.031, 3.133], [0.524, 6.355, 7.774], [9.25, 3.488, 12.602], [3.189, 5.747, 11.6], [13.386, 13.292, 0.86], [10.516, 7.434, 11.773], [2.08, 12.629, 8.277], [8.868, 0.194, 9.855], [9.66, 11.369, 0.389]]}}, "structure_relaxed_by_dft": {"cubic_cell_side_angstrom": 14.148, "positions_angstrom": {"Ge": [[11.318, 8.167, 7.883], [3.389, 4.108, 1.698], [7.618, 9.867, 6.415], [10.555, 6.931, 1.558], [0.469, 9.686, 12.82], [8.125, 8.522, 12.594], [10.446, 13.946, 12.188], [6.796, 5.985, 0.441], [11.277, 13.835, 2.808], [8.793, 5.5, 11.402], [13.623, 12.165, 5.716], [11.326, 1.79, 9.351], [6.628, 2.64, 6.048], [1.938, 9.817, 1.875], [13.376, 13.278, 10.313], [14.126, 3.98, 6.379], [13.801, 10.759, 2.133], [8.047, 6.741, 7.948], [10.592, 11.719, 8.989], [3.79, 6.276, 6.648], [3.909, 3.454, 11.978], [0.455, 6.351, 12.096], [7.356, 11.749, 13.545], [4.237, 7.647, 3.216], [0.218, 1.113, 2.773], [2.095, 13.996, 3.825], [1.246, 4.097, 9.475], [11.378, 4.302, 3.784], [12.127, 5.642, 8.55], [3.985, 11.274, 1.938], [7.842, 13.683, 5.15], [12.825, 3.379, 1.869], [7.5, 1.821, 11.542], [3.052, 11.596, 10.544], [4.242, 13.71, 13.316], [4.75, 9.28, 8.433], [3.323, 2.87, 5.351], [8.655, 2.268, 1.984], [3.919, 11.738, 6.338], [3.804, 0.686, 9.243], [0.027, 6.253, 0.496], [10.52, 7.703, 5.448], [9.99, 11.327, 3.107]], "Se": [[8.816, 4.821, 9.137], [11.902, 13.766, 8.175], [2.256, 8.605, 13.952], [0.198, 2.305, 8.042], [1.748, 11.752, 4.565], [6.194, 11.12, 8.143], [11.599, 11.86, 11.416], [5.65, 6.958, 8.477], [11.765, 3.741, 6.146], [5.753, 2.991, 10.404], [0.039, 8.457, 10.862], [8.969, 8.875, 8.568], [1.914, 8.087, 3.521], [4.331, 6.47, 1.054], [13.239, 4.796, 10.819], [3.16, 9.353, 6.731], [12.885, 0.397, 4.631], [12.498, 1.184, 11.548], [7.543, 10.54, 11.444], [11.061, 1.684, 1.213], [4.862, 3.015, 14.105], [6.232, 0.231, 6.71], [12.45, 10.265, 8.012], [4.909, 13.098, 10.852], [1.387, 3.941, 4.362], [6.7, 6.612, 11.873], [3.818, 9.345, 10.623], [8.699, 6.018, 5.817], [5.192, 2.597, 3.92], [12.741, 10.35, 4.206], [2.562, 0.737, 5.98], [4.855, 11.229, 13.786], [11.912, 5.096, 0.241], [5.213, 6.11, 4.676], [7.422, 8.427, 0.691], [4.048, 3.808, 7.391]], "Te": [[9.094, 1.788, 4.705], [2.065, 1.767, 11.131], [12.387, 6.76, 3.743], [9.462, 11.884, 6.151], [7.587, 12.636, 2.756], [1.361, 12.175, 12.517], [4.345, 13.794, 2.495], [6.943, 0.271, 13.665], [5.64, 9.869, 3.354], [12.503, 9.382, 0.29], [8.82, 4.924, 2.662], [1.167, 3.801, 0.138], [9.057, 8.769, 3.573], [0.38, 6.332, 7.449], [9.266, 3.356, 12.778], [3.087, 5.911, 11.446], [13.475, 13.162, 1.14], [10.452, 7.444, 11.933], [2.113, 12.666, 8.374], [8.839, 0.372, 9.842], [9.752, 11.133, 0.268]]}}, "run_times": ["melt and quench on a learned NEP in LAMMPS, and an anneal on PET-MAD-S 1.6, 6 runs (100 atoms): 867 to 909 s each on 4 vCPUs (AMD EPYC).", "r²SCAN+rVV10 relaxation in VASP, 6 runs (100 atoms): 350 to 909 s each on 16 vCPUs (AMD EPYC, Intel Xeon).", "r²SCAN response to a field in VASP, 4 runs (100 atoms): 2,441 to 3,490 s each on 16 vCPUs (AMD EPYC).", "r²SCAN+rVV10 force constants in VASP, 4 runs (100 atoms): 397 to 622 s each on 16 vCPUs (AMD EPYC, Intel Xeon).", "r²SCAN+rVV10 elastic constants in VASP, 6 runs (100 atoms): 704 to 1,250 s each on 16 vCPUs (AMD EPYC, Intel Xeon).", "HSE06 levels in VASP, 4 runs (100 atoms): 174 to 242 s each on 16 vCPUs (AMD EPYC, Intel Xeon).", "r²SCAN optical spectrum in VASP, 4 runs (100 atoms): 575 to 858 s each on 16 vCPUs (AMD EPYC)."]}